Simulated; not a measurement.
{"what": "The least recoil energy that knocks F off a surface, as in sputtering and in the ion step of plasma atomic layer etching", "surface": "Si(111), with one H on each top Si atom, then modified (added HF: 6 in the cell, or 5.2 per nm²)", "kick": "It's given to the F atom, along the outward normal.", "series": "Other records change the material, its ending, the modifier, its coverage, the kicked atoms or the angle.", "method": "Born–Oppenheimer molecular dynamics in plane-wave PAW DFT, with r²SCAN in VASP, a cutoff of 400 eV and no dipole correction. It has a shifted 2×2 mesh, Gaussian smearing of 0.08 eV, whose free energy it follows, and the PAW files F, H and Si.", "search": "The kicked atoms are given one common velocity, and the rest start still, at 0 K. Velocity Verlet moves them on VASP's forces, with no thermostat and a time step that keeps each move under about 0.1 Å. As bonds stretch, the electrons are solved again from spin-polarised starts, and a lower state is taken. A trial near the threshold then goes back to about where that state became the lower. The energy that it still gains is added to the outward motion of the kicked atoms and their ligands. A trial ends once the leading atom has turned back, or has come clear, with whatever it carries, by 2.5 Å more than the covalent radii's sum and at least 4 Å, or by 0.8 Å less once it's over the whole slab and pulled by under 0.2 eV/Å. One that does neither in 1.6 ps or 700 steps, or that nears the slab's next image, counts as not leaving. One that is clear counts as leaving if it has energy to spare. That is its kinetic energy along the normal, less the binding that remains and the numerical drift of the total energy, of which a hot molecule, or one with atoms that weren't kicked, is charged only its rise's share. The binding comes from the slab and the fragment calculated apart, each neutral and as it stands. Kicks are tried until one that takes it off and one that doesn't lie within 6%. That assumes that a stronger kick never does less, which can fail where the atom runs into others or can take them with it. Where that seemed likely, a weaker kick was tried too.", "limits": "This is one site and one direction, and counts only the first flight. What leaves is taken to be neutral, and the electrons stay in their lowest state that was found. Their total spin is free to change, which a real flight may be too quick for, and would then cost more. There are no vibrations, which would spread the threshold, and no spin–orbit coupling, which would lower it for a heavy open-shell atom. It isn't the ion energy at which sputtering begins, since an ion passes on only part of its energy, and that has to be turned outwards.", "check_against_measurements": "Three thresholds in r²SCAN were checked against electron-beam damage. A threshold's largest part is the energy to free an atom, which was checked by 24 elements' cohesive energies, without zero-point or spin–orbit terms. In r²SCAN those are a mean of 0.36 eV (6%) off, and the differences between elements 0.51 eV (25%), of which 94% have the right sign. The three thresholds meet the marks that were set beforehand, but those differences miss theirs, of 20%, so a comparison between elemental solids is rough. Its bonds to other elements weren't checked.", "slab": "F₆H₂₄Si₅₄, over 115 Å². The slab was cut from the bulk crystal, with 3 bilayers and an H-capped back. The lowest bilayer and its H are held. The modified layer is the lowest, in r²SCAN+rVV10 in our DFT code, of those that learned potentials proposed after 14,299 trial structures. A plasma leaves a layer that is less ordered, and often thicker. Its lattice is r²SCAN+rVV10's, from our DFT code. Its free atoms were relaxed in r²SCAN in VASP, to a largest force of 0.03 eV/Å.", "threshold_in_r²SCAN": {"eV": 8.51, "between_eV": [8.285, 8.741], "found": "as the middle of those two kicks, to within 2.7%", "the_F_leaves_just_above_it_as": "F", "ratio_to_the_frozen_removal_energy": 1.26}, "the_kicked_atoms": {"about": "In r²SCAN, before the kick. Bonds are judged by distance, up to 1.25 times the covalent radii's sum, but none is counted between a compound's cations, and only one for an H on a non-metal. Bader's charges scatter by about 0.1 e between like atoms, and divide a bond between the host's own atoms unreliably.", "kicked_mass_Da": 19.0, "depth_of_the_F_under_the_highest_atom_Å": 0.0, "bonds_to_the_rest_Å": {"F–Si": [1.58]}, "Bader_charges_e": {"the_kicked_F": -0.83, "mean_of_the_atoms_that_hold_it": {"Si": 2.08}}, "the_slab's_gap_on_these_k_points_eV": 1.61}, "frozen_removal_energy": {"about": "The energy to take the kicked atoms far away with every atom frozen, theirs and the slab's, as single points on the r²SCAN structure. The slab and the free atoms are each neutral, and each the lowest that a few starting spins led to. The other methods start from r²SCAN's electronic states, and only rVV10 has long-range dispersion. Nothing relaxes, so it's more than a desorption energy.", "eV": {"r²SCAN": 6.77, "r²SCAN+rVV10": 6.8, "PBEsol": 7.08, "RPBE": 6.45, "HSE06": 6.63}, "the_methods": "agree that it costs energy", "spread_eV": 0.63, "spread_%_of_r²SCAN's": 9.3, "moments_in_r²SCAN_μB": {"free F": 1, "the slab that is left": 1.0}}, "trials_in_r²SCAN": [{"kick_eV": 7.042, "outcome": "the F turned back", "after_fs": 162, "steps_calculated": 112, "highest_rise_Å": 2.05, "drift_of_the_total_energy_%_of_the_kick": 3.8}, {"kick_eV": 7.64, "outcome": "the F turned back", "after_fs": 162, "steps_calculated": 113, "highest_rise_Å": 2.38, "gained_by_changes_of_spin_state_eV": 0.01, "drift_of_the_total_energy_%_of_the_kick": 3.8}, {"kick_eV": 8.285, "outcome": "the F turned back", "after_fs": 212, "steps_calculated": 153, "highest_rise_Å": 3.43, "gained_by_changes_of_spin_state_eV": 0.02, "drift_of_the_total_energy_%_of_the_kick": 1.3}, {"kick_eV": 8.741, "outcome": "F leaves", "after_fs": 79, "steps_calculated": 63, "highest_rise_Å": 3.74, "kinetic_energy_along_the_normal_eV": 0.73, "binding_that_remains_eV": 0.54, "spare_eV": 0.15, "gained_by_changes_of_spin_state_eV": 0.02, "drift_of_the_total_energy_%_of_the_kick": 0.4}, {"kick_eV": 9.772, "outcome": "F leaves", "after_fs": 60, "steps_calculated": 46, "highest_rise_Å": 3.77, "kinetic_energy_along_the_normal_eV": 2.15, "binding_that_remains_eV": 0.5, "spare_eV": 1.61, "gained_by_changes_of_spin_state_eV": 0.09, "drift_of_the_total_energy_%_of_the_kick": 0.5}], "the_slowest_flight_that_left": {"about": "In r²SCAN, after the kick of 8.741 eV. The rise, the kinetic energy and the pull are along the normal, for the centre of mass of the kicked atoms with any ligands that hung on them, less any that have broken away. Their moment is that within the PAW spheres, which hold only part of it.", "columns": ["fs", "rise_Å", "kinetic_energy_eV", "the_cell's_potential_energy_eV", "pull_back_eV_per_Å", "moment_μB"], "rows": [[5.89, 0.54, 7.22, 1.47, 4.18, 0.0], [12.63, 1.06, 5.05, 3.28, 3.81, 0.0], [20.68, 1.58, 3.3, 4.63, 2.95, 0.0], [29.68, 2.05, 2.17, 5.52, 1.85, 0.36], [41.68, 2.56, 1.44, 6.19, 1.1, 0.49], [55.18, 3.03, 1.04, 6.49, 0.63, 0.55], [71.68, 3.53, 0.8, 6.49, 0.34, 0.57]], "hardest_pull_eV_per_Å": 4.24, "at_a_rise_of_Å": 0.62, "as_F_comes_clear": {"angle_from_the_normal_deg": 34, "kinetic_energy_of_its_sideways_motion_eV": 0.32, "kinetic_energy_of_the_slab_eV": 1.29, "largest_move_of_an_atom_of_the_slab_Å": 1.32}}, "least_energy_of_a_particle_that_could_give_the_kick": {"about": "By the kinematics of one elastic head-on collision, from the r²SCAN threshold. They hold only for one direct hit from behind the atom, as by an electron that has crossed a thin foil, and aren't thresholds for a plasma's ions.", "an_ion_eV": {"He": 14.8, "Ne": 8.52, "Ar": 9.74, "Kr": 14.1, "Xe": 19.3}, "an_electron_keV": 69.0}, "tests_of_the_method": {"The frozen removal energy in r²SCAN on a Γ-centred 3×3 mesh": {"eV": 6.76, "difference_eV": 0.0, "difference_%": 0.0}}, "structure": {"about": "In Å, with atoms counted from 0.", "cell": [[11.531, 0.0, 0.0], [-5.766, 9.986, 0.0], [0.0, 0.0, 27.1]], "symbols": ["Si", "Si", "Si", "Si", "Si", "Si", "Si", "Si", "Si", "Si", "Si", "Si", "Si", "Si", "Si", "Si", "Si", "Si", "H", "H", "H", "H", "H", "H", "H", "H", "H", "Si", "Si", "Si", "Si", "Si", "Si", "Si", "Si", "Si", "Si", "Si", "Si", "Si", "Si", "Si", "Si", "Si", "Si", "Si", "Si", "Si", "Si", "Si", "Si", "Si", "Si", "Si", "Si", "Si", "Si", "Si", "Si", "Si", "Si", "Si", "Si", "H", "H", "F", "H", "F", "H", "F", "H", "H", "H", "H", "H", "H", "F", "F", "H", "H", "H", "H", "H", "F"], "positions": [[1.922, 7.767, 3.496], [5.766, 1.11, 3.496], [3.844, 4.438, 3.496], [5.766, 7.767, 3.496], [9.609, 1.11, 3.496], [7.687, 4.438, 3.496], [-1.922, 7.767, 3.496], [1.922, 1.11, 3.496], [0.0, 4.438, 3.496], [0.0, 6.658, 4.28], [3.844, 0.0, 4.28], [1.922, 3.329, 4.28], [3.844, 6.658, 4.28], [7.687, 0.0, 4.28], [5.766, 3.329, 4.28], [-3.844, 6.658, 4.28], [0.0, 0.0, 4.28], [-1.922, 3.329, 4.28], [1.922, 7.767, 2.0], [5.766, 1.11, 2.0], [3.844, 4.438, 2.0], [5.766, 7.767, 2.0], [9.609, 1.11, 2.0], [7.687, 4.438, 2.0], [-1.922, 7.767, 2.0], [1.922, 1.11, 2.0], [0.0, 4.438, 2.0], [3.84, 6.677, 6.615], [7.676, 0.023, 6.638], [5.741, 3.319, 6.639], [-3.834, 6.641, 6.603], [-5.769, 9.994, 6.623], [-1.926, 3.336, 6.641], [0.009, 6.655, 6.636], [3.853, -0.014, 6.628], [1.918, 3.321, 6.632], [1.943, 5.542, 7.401], [0.009, 8.869, 7.433], [3.82, 2.194, 7.437], [5.764, 5.556, 7.354], [3.837, 8.897, 7.391], [7.672, 2.25, 7.444], [-1.923, 5.557, 7.429], [-3.846, 8.853, 7.344], [-0.002, 2.221, 7.426], [6.741, 5.762, 12.109], [3.907, 8.909, 9.725], [7.642, 2.243, 9.804], [-1.884, 5.569, 9.779], [-4.011, 11.448, 13.083], [-0.037, 2.269, 9.777], [1.978, 5.558, 9.74], [0.095, 8.854, 9.784], [3.781, 2.08, 9.797], [3.656, 4.236, 10.682], [2.043, 7.766, 10.529], [5.758, 1.073, 10.57], [8.092, 4.253, 10.946], [6.07, 9.849, 13.974], [9.583, 1.121, 10.516], [0.043, 4.487, 10.491], [-1.576, 7.618, 10.853], [1.799, 1.209, 10.744], [-4.531, 12.761, 13.519], [-3.83, 8.778, 8.828], [4.778, 10.508, 14.62], [0.034, 4.519, 11.981], [6.743, 8.963, 15.102], [5.799, 5.587, 8.846], [7.815, 6.559, 12.997], [5.182, 8.259, 10.128], [-2.669, 11.206, 13.667], [-4.139, 9.745, 10.523], [8.918, 3.757, 12.094], [9.575, 1.105, 12.008], [-2.825, 8.39, 11.027], [5.761, 5.075, 13.163], [5.525, 8.829, 12.876], [-1.034, 7.298, 12.2], [2.027, 7.761, 12.019], [4.992, 4.874, 10.652], [6.009, 6.768, 11.326], [5.76, 1.072, 12.062], [3.249, 4.072, 12.241]], "held_atoms": [0, 1, 2, 3, 4, 5, 6, 7, 8, 9, 10, 11, 12, 13, 14, 15, 16, 17, 18, 19, 20, 21, 22, 23, 24, 25, 26], "kicked_atoms": [67], "direction_of_the_kick": [0, 0, 1], "moves_of_over_0.2_Å_by_the_end_of_the_trial_at_8.741_eV": {"Si 49": [0.09, -0.16, 0.28], "Si 58": [0.2, -0.01, 0.83], "H 63": [0.13, -0.14, 0.27], "F 65": [0.03, -0.03, 0.43], "F 67": [-0.8, 0.97, 3.74], "H 71": [0.15, -0.09, 0.15], "F 77": [0.53, -0.39, 1.15]}}, "run_times": ["r²SCAN relaxation in VASP (84 atoms): 531 s on 32 vCPUs (AMD EPYC).", "single point in VASP (r²SCAN), 6 runs (83 to 84 atoms): 77 to 521 s each on 32 vCPUs (AMD EPYC, Intel Xeon).", "single points of a free atom or molecule in VASP, in several spin states (r²SCAN) (1 atoms): 45 s on 16 vCPUs (AMD EPYC).", "a leg of a r²SCAN trajectory in VASP, 14 runs (84 atoms): 1,434 to 4,864 s each on 32 vCPUs (AMD EPYC, Intel Xeon).", "single points in VASP (r²SCAN, r²SCAN+rVV10, PBEsol, RPBE), 2 runs (83 to 84 atoms): 197 to 356 s each on 32 vCPUs (AMD EPYC).", "single points of a free atom or molecule in VASP, in several spin states (r²SCAN, r²SCAN+rVV10, PBEsol, RPBE) (1 atoms): 59 s on 16 vCPUs (AMD EPYC).", "r²SCAN single point in VASP, with Bader's charges by critic2 (84 atoms): 130 s on 32 vCPUs (AMD EPYC).", "single points in VASP (r²SCAN, HSE06), 2 runs (83 to 84 atoms): 1,612 to 2,661 s each on 32 vCPUs (AMD EPYC).", "single points of a free atom or molecule in VASP, in several spin states (r²SCAN, HSE06) (1 atoms): 47 s on 16 vCPUs (AMD EPYC)."]}